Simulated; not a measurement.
{"formula": "C14H20N2O2S", "space_group": "P2_1", "property": "relaxed structure and formation energy", "method": {"name": "r²SCAN+rVV10", "program": "dft", "known_error": "On molecular and organic crystals with hydrogen in our tests, none with a Hubbard U, it put 14 formation energies 0.1 eV per atom below their measured enthalpies, and made volumes 5% too small, on average. Its competing phases and elements may have used any of our builds. Put on one zero, their energies agreed within 0.13 meV per atom in nine of ten, but about one magnetic run in fifty ended in another state."}, "notes": ["The hull is built from a list of measured and predicted phases of these elements, in the same method. Most of those were relaxed by a learned potential and then loosely by DFT, which in a few left the potential's cell as it was.", "The formation energy leaves out zero-point energy, which matters with so much hydrogen, and in our tests those of compounds rich in N–H bonds lay 0.06 to 0.19 eV per atom below their measured enthalpies.", "The cohesive energy is relative to free atoms, and not to free molecules.", "An organic compound can lie far above the hull and still keep, since its bonds change only over high barriers.", "The groups are judged by their atoms' distances, and leave out bonds to metals.", "A label such as C1 counts that element's sites, in the structure's order.", "The formation energy is relative to graphite, H₂ molecules, O₂ molecules, N₂ molecules and orthorhombic S₈.", "Our list of phases has no other structure of this formula, so none was compared.", "In a crystal of molecules, the gap in r²SCAN+rVV10 was typically 35 to 45% narrower than by G₀W₀ in our tests."], "values": {"formation_energy_eV_per_atom": -0.174, "energy_above_hull_meV_per_atom": 162, "cohesive_energy_eV_per_atom": 4.61, "band_gap_eV": 4.04, "gap_is_direct": false, "least_direct_gap_eV": 4.09, "density_g_per_cm3": 1.45, "volume_Å3_per_atom": 8.22, "magnetic_order": "none", "covalent_groups_of_non_metals_per_formula_unit": {"C14H20N2O2S": 1}, "dimensions_of_bonding": 0, "is_polar": true, "nearest_neighbours_Å": {"H–N": 1.02, "C–H": 1.08, "C–C": 1.38, "O–S": 1.44}, "neighbours": {"C1, C2, C4 and C6": "1 H at 1.08 to 1.09 Å and 2 C at 1.38 to 1.40 Å (C–C–C 119 to 122°)", "C3": "2 C at 1.39 Å (121° apart) and 1 S at 1.77 Å", "C5 and C11": "1 H at 1.09 Å and 3 C at 1.53 to 1.55 Å", "C7, C8 and C12": "2 H at 1.09 Å (107 to 109° apart) and 2 C at 1.53 to 1.55 Å (C–C–C 95 to 103°)", "C9": "3 C (2 at 1.40 and 1 at 1.50 Å)", "C10 and C14": "1 H at 1.09 to 1.10 Å, 1 N at 1.46 Å and 2 C at 1.54 to 1.58 Å", "C13": "3 H (2 at 1.09 and 1 at 1.10 Å) and 1 C at 1.50 Å", "H1, H2, H3, H4, H5, H6, H7, H8, H9, H10, H11, H13, H14, H15, H16, H17 and H18": "1 C at 1.08 to 1.10 Å", "H12": "1 N at 1.05 Å, facing 1 N at 1.83 Å (N–H···N 166°)", "H19": "1 N at 1.02 Å, facing 1 O at 2.06 Å (N–H···O 143°)", "H20": "1 N at 1.02 Å, facing 1 N at 2.73 Å (N–H···N 165°), with 1 N to the side at 2.32 Å (N–H···N 103°)", "O1 and O2": "1 S at 1.44 Å", "N1": "1 H at 1.05 Å, 1 C at 1.46 Å and 1 S at 1.62 Å (C–N–S 120°)", "N2": "2 H at 1.02 Å (105° apart) and 1 C at 1.46 Å", "S": "2 O at 1.44 Å (120° apart), 1 N at 1.62 Å and 1 C at 1.77 Å"}, "lowest_mixture_of_other_formulas": [{"formula": "C", "share_of_atoms": 0.308}, {"formula": "(NH4)2S", "space_group": "Fm-3m", "share_of_atoms": 0.282, "formation_energy_eV_per_atom": -0.377, "structure_is_from": "OQMD"}, {"formula": "CH4", "space_group": "I-43m", "share_of_atoms": 0.256, "formation_energy_eV_per_atom": -0.258, "structure_is_from": "the Materials Project"}, {"formula": "H2O", "space_group": "R-3", "share_of_atoms": 0.154, "formation_energy_eV_per_atom": -1.067, "structure_is_from": "the Materials Project"}], "energy_above_that_mixture_meV_per_atom": 162}, "structure": {"cell": {"a": 10.03, "b": 6, "c": 11.321, "beta": 109.71}, "sites": [["C", "2a", 0.016, 0, 0.3315], ["C", "2a", 0.035, 0.1151, 0.6363], ["C", "2a", 0.0808, 0.3312, 0.6728], ["C", "2a", 0.1095, 0.5708, 0.4059], ["C", "2a", 0.1524, 0.2977, 0.987], ["C", "2a", 0.1595, 0.9527, 0.3741], ["C", "2a", 0.1637, 0.3794, 0.1186], ["C", "2a", 0.2021, 0.0556, 0.0146], ["C", "2a", 0.2088, 0.7378, 0.4128], ["C", "2a", 0.2701, 0.4363, 0.9615], ["C", "2a", 0.3212, 0.3201, 0.1779], ["C", "2a", 0.3254, 0.0737, 0.142], ["C", "2a", 0.3646, 0.6924, 0.4646], ["C", "2a", 0.3833, 0.4652, 0.0966], ["H", "2a", 0.022, 0.6675, 0.6958], ["H", "2a", 0.0497, 0.3152, 0.9133], ["H", "2a", 0.1111, -0.0143, 0.6374], ["H", "2a", 0.0949, 0.2864, 0.1581], ["H", "2a", 0.1156, 0.9545, 0.0238], ["H", "2a", 0.1468, 0.4049, 0.4386], ["H", "2a", 0.143, 0.5576, 0.1234], ["H", "2a", 0.2354, 0.0853, 0.3811], ["H", "2a", 0.2287, 0.5998, 0.9244], ["H", "2a", 0.2339, 0.9813, 0.9402], ["H", "2a", 0.3079, 0.9645, 0.2124], ["H", "2a", 0.3711, 0.1767, 0.8884], ["H", "2a", 0.37, 0.3546, 0.278], ["H", "2a", 0.386, 0.5218, 0.4988], ["H", "2a", 0.3801, 0.6385, 0.1259], ["H", "2a", 0.4159, 0.7222, 0.3946], ["H", "2a", 0.4141, 0.8045, 0.5433], ["H", "2a", 0.4277, 0.0285, 0.1345], ["H", "2a", 0.4134, 0.8709, 0.809], ["H", "2a", 0.4686, 0.7887, 0.9532], ["O", "2a", 0.2696, 0.6354, 0.7098], ["O", "2a", 0.3338, 0.2512, 0.6632], ["N", "2a", 0.3297, 0.3384, 0.8725], ["N", "2a", 0.4718, 0.9197, 0.8974], ["S", "2a", 0.2631, 0.3969, 0.7245]], "relaxed_in": "r²SCAN+rVV10", "before_relaxation": {"source": "a measured one from the Crystallography Open Database", "space_group": "P2_1", "cell": {"a": 10.172, "b": 6.117, "c": 11.515, "beta": 110.33}, "sites": [["C", "2a", 0.0169, 0, 0.3335], ["C", "2a", 0.0354, 0.1216, 0.6391], ["C", "2a", 0.0796, 0.334, 0.6742], ["C", "2a", 0.1077, 0.5765, 0.4047], ["C", "2a", 0.1546, 0.2958, 0.9893], ["C", "2a", 0.1593, 0.952, 0.3777], ["C", "2a", 0.1674, 0.38, 0.1186], ["C", "2a", 0.2048, 0.0589, 0.0184], ["C", "2a", 0.2067, 0.7404, 0.4143], ["C", "2a", 0.269, 0.4327, 0.9623], ["C", "2a", 0.3247, 0.3237, 0.1771], ["C", "2a", 0.3283, 0.081, 0.1438], ["C", "2a", 0.3617, 0.6931, 0.4665], ["C", "2a", 0.3832, 0.4643, 0.0949], ["H", "2a", 0.0144, 0.6446, 0.6912], ["H", "2a", 0.0587, 0.3107, 0.9256], ["H", "2a", 0.1017, 0.0089, 0.6449], ["H", "2a", 0.1085, 0.2973, 0.1559], ["H", "2a", 0.1296, 0.9645, 0.0268], ["H", "2a", 0.1387, 0.4314, 0.4285], ["H", "2a", 0.1486, 0.5387, 0.1196], ["H", "2a", 0.2253, 0.0649, 0.383], ["H", "2a", 0.2286, 0.579, 0.9304], ["H", "2a", 0.2373, 0.9982, 0.9533], ["H", "2a", 0.3138, 0.9859, 0.2079], ["H", "2a", 0.357, 0.199, 0.882], ["H", "2a", 0.3666, 0.3562, 0.2676], ["H", "2a", 0.3765, 0.5394, 0.4917], ["H", "2a", 0.379, 0.6204, 0.1192], ["H", "2a", 0.4036, 0.7222, 0.4031], ["H", "2a", 0.4059, 0.7869, 0.5385], ["H", "2a", 0.4187, 0.0428, 0.1345], ["H", "2a", 0.4189, 0.8758, 0.8267], ["H", "2a", 0.47, 0.8078, 0.9448], ["O", "2a", 0.267, 0.6331, 0.7171], ["O", "2a", 0.3299, 0.2618, 0.6664], ["N", "2a", 0.3259, 0.336, 0.8733], ["N", "2a", 0.4729, 0.9212, 0.8997], ["S", "2a", 0.2604, 0.3996, 0.7282]]}}, "measured": ["Measured at 100 K: a = 10.172 Å, b = 6.117 Å, c = 11.515 Å and β = 110.33° (Abdel-Aziz et al., Acta Crystallographica E, 2012; COD 2235544). The relaxed volume is 4.5% smaller. In the measured cell, the relaxed fractional coordinates put every atom but H within 0.10 Å of its measured place, and every H within 0.20 Å. A measured place of H is often rough, above all where it was found with X-rays, which hardly see H and put it too near the atom that it is bonded to."], "notes_on_the_results": {"notes": ["DFT reaches this structure both by itself and after a learned potential has taken the relaxation's first steps. No distortion of lower symmetry was looked for, except any that an order of spins or orbitals brings, so the crystal may be unstable against one.", "The strongest bonds, judged by their lengths, form separate C₁₄H₂₀O₂N₂S groups, and the shortest contact between those is H–N at 1.83 Å. Between atoms other than H it is N–N at 2.86 Å.", "No moments survive from a start with parallel spins.", "The band gap is indirect, from the zone-boundary point k = (0.5, 0, −0.5) to Γ. The least direct gap lies at Γ. Here k is in the reciprocal axes of the conventional cell."]}, "run_times": {"relaxation_and_ground_state": ["The learned potential PET-MAD, first guess at the structure, which DFT may not use (78 atoms): 56 s on 4 vCPUs (AMD EPYC).", "r²SCAN+rVV10 single point, 2 runs (78 atoms, spin-polarised): 21 s (12 k-points) and 38 s (18 k-points) on 16 vCPUs.", "r²SCAN+rVV10 relaxation, 3 runs (78 atoms): from 33 s (60 k-points, 2 steps) to 82 s (12 k-points, 15 steps) on 16 vCPUs (Intel Xeon), summing to 2.8 min.", "r²SCAN+rVV10 single point with band energies, 2 runs (78 atoms, 16 k-points): 17 s (bands at 29 k-points) and 72 s (bands at 55 k-points) on 16 vCPUs (AMD EPYC).", "Together these used 87 vCPU-minutes."]}}